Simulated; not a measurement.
{"subject": "AlP with Cd on 1.56% of the Al sites (3.8×10²⁰ cm⁻³)", "series": ["Dopants on 1.56% of the Al sites of AlP (3.8×10²⁰ cm⁻³)", "Cd on Al in AlP"], "host": {"name": "AlP", "space_group": "F-43m", "conventional_vectors_ang": {"a": [5.478, 0.0, 0.0], "b": [0.0, 5.478, 0.0], "c": [0.0, 0.0, 5.478]}, "about": "Its lattice was relaxed beforehand in our DFT code, with r²SCAN.", "conduction_edge_at": "X", "valence_edge_at": "Γ"}, "cell": {"about": "One neutral dopant in a periodic cell with the undoped lattice, so the dopants form an ordered array, all of them substitutional, with no pairs, clusters or compensating defects. It doesn't show whether so much can be dissolved, or how much of it would be active in a real sample. In particular, one neutral dopant can't form a negative DX centre by taking another's electron.", "formula": "Al63P64Cd", "nearest_dopants_apart_ang": 15.5, "vectors_ang": [[0.0, 10.957, 10.957], [10.957, 0.0, 10.957], [10.957, 10.957, 0.0]]}, "structure": {"method": "r²SCAN in VASP 6.6.1 (our patched build), on a k-mesh of 3×3×3, through Γ, with our own optimiser. PBEsol first relaxed 6 starts with no symmetry in a cell of 64 atoms: the dopant on its site, with its neighbours moved out or in, with a bond broken in either of two ways, and shaken. r²SCAN then relaxed the lowest few there, each with the symmetry that it nearly had, and the best once more with no symmetry and a bond stretched. The lowest, and up to three others that might be lower at this concentration, were then relaxed in this cell. A form with less symmetry is taken only if it's lower by about 0.03 eV. In r²SCAN, a dopant whose valence differs from the replaced atom's began with a moment, and unless one is given lost it, or was lower without it. A hybrid's own relaxation, which wasn't run, might trap a carrier that this leaves free.", "site": "Al site, beside 4 P", "point_group": "-43m", "keeps_the_site's_symmetry": true, "dopant's_move_ang": 0.0, "bonds_ang": ["P 2.521", "P 2.521", "P 2.521", "P 2.521"], "the_replaced_atom's_bonds_ang": ["P 2.372", "P 2.372", "P 2.372", "P 2.372"], "atoms_near_the_dopant_ang": ["Cd 0.000 0.000 0.000", "P 1.455 -1.455 -1.455", "P -1.455 1.455 -1.455", "P -1.455 -1.455 1.455", "P 1.455 1.455 1.455", "Al 2.753 2.753 0.009", "Al -2.753 -2.753 0.009", "Al 2.753 0.009 2.753", "Al -0.009 -2.753 2.753", "Al -2.753 0.009 -2.753", "Al -0.009 2.753 -2.753", "Al 0.009 2.753 2.753", "Al -2.753 -0.009 2.753", "Al -2.753 2.753 -0.009", "Al 0.009 -2.753 -2.753", "Al 2.753 -0.009 -2.753", "Al 2.753 -2.753 -0.009"]}, "lattice_strain": {"method": "r²SCAN in VASP 6.6.1 (our patched build): the doped cell's stress, less the undoped cell's and corrected for the plane waves' cutoff and the forces left on its atoms, over the host's stiffness. This is the strain that would free the cell, to first order, averaged over the dopant's orientations. It includes the free carriers' own effect. The bands below are at the undoped lattice, and the gap's further change is the undoped host's under this strain, in r²SCAN.", "known_error": "Against measured lattices, for 17 dopants in Si, Ge, diamond, GaAs, GaSb and two oxides, the median error in the strain over the dopants' density was 0.25 Å³, or 9%, with every sign right, which passed our check. In those oxides, Nb's in SrTiO₃ was 1% too large, and Sn's in In₂O₃ 37% too small. It has no layered host.", "mean_linear_strain_percent": 0.109, "linear_strain_over_the_dopants'_density_ang3": 2.86, "gap's_further_change_eV": 0.006}, "bands": {"method": "Each method is a self-consistent run in VASP 6.6.1 (our patched build) on the structure above, with a Gaussian smearing of 0.08 eV and no spin–orbit coupling. Our own script unfolds its orbitals by projecting them on the host's Bloch states. A doped cell's band edge is where most of the weight of the host's edge state has gone, so the dopant's own states may lie in the gap beyond it. Where the dopant splits degenerate states, an edge or valley is the mean of those that fold onto one k-point of the cell. Changes are from the same cell with no dopant, and an edge's own shift is against the mean potential at the cores of the host's atoms beyond the dopant's neighbours. A share on an atom is that of the weight within all the atoms' spheres. Carriers count as free where over half of their orbital (or 35%, if that gives a whole number of them) lies on the host's few states nearest the edge, or nearly all on its nearest dozen, and the edge itself holds some. Two filled orbitals that share one such state evenly count as one. The plane waves reach 330 eV, with the PAW files Al_GW, Cd_GW and P_GW. Levels are from the doped cell's valence edge, and their ranges are over the k-points that were run. The dopant's own are the states with over a quarter of their weight on it, within the energies that were looked at. For these levels, an edge that isn't well defined is taken as the undoped cell's, aligned by the potential at the cores, or, in a cell with no free carriers or partly filled band, as its lowest empty level, if that is higher.", "known_error": "Which of a dopant's carriers are bound, and its own levels, weren't checked against measurements, and one dopant in a cell can't be a mixture of charge states. Mo on 6.25% of In₂O₃'s In sites has no free electrons here in HSE06, though measured Mo-doped films have 2 to 5×10²⁰ cm⁻³. In our tests on F in ZnO and Al in Si, a cutoff of 620 eV with finer grids moved the meta-GGAs' change of gap, Fermi level and mass by at most 1%. For Al in 54 atoms of Si, a finer k-mesh moved HSE06's by 3%, 1% and under 1%. The array's shape matters. For 147 dopants in two shapes of cell, scaled to one concentration, r²SCAN's change of gap differed by a median of 0.012 eV (28% of it), and for one in ten by over 0.04 eV, or more than its own size.", "r²SCAN, a meta-GGA": {"k_mesh": "5×5×5, through Γ", "spin": "It was started with a moment, and lost it.", "outcome": "The dopant mixes so strongly with the host's valence band that its holes are neither clearly free nor clearly bound, so they are given no number, Fermi level or mass.", "undoped_gap_eV": 1.933, "conduction_edge": {"shift_eV": 0.029, "weight_kept_percent": 99, "on_the_dopant_percent": 0.7}, "valence_edge": {"note": "It isn't well defined, since the dopant spreads its weight over levels that lie well apart.", "split_between": [{"shift_eV": -0.165, "weight_percent": 36}, {"shift_eV": 0.14, "weight_percent": 63}]}, "valence_band_at_the_level_that_one_hole_for_each_dopant_would_reach": {"slope_over_the_undoped_band's": 0.78, "at_each_pair_of_k_points": [0.79, 0.78, 0.77, 0.77], "with_only_the_seven_nearest_put_down_to_the_array": 0.81, "with_the_array's_own_slowing": 0.63, "weight_kept_percent": 55, "on_the_dopant_percent": 7.1, "mostly_in_its_shell": "p", "on_the_replaced_atom_when_undoped_percent": 0.3}, "impurity_bands_in_the_gap": [{"mean_eV": 0.07, "range_eV": [0.04, 0.14], "filled_percent": 67, "on_the_dopant_percent": 8, "on_its_neighbours_percent": 31, "can_hold_electrons": 2}], "energies_looked_at_eV": [-0.9, 4.1], "notes": ["It may also have a state with a moment, as another method does. Their energies weren't compared."]}, "TASK, a meta-GGA made for band gaps": {"k_mesh": "5×5×5, through Γ", "spin": "It was started with a moment, and lost it.", "outcome": "The dopant mixes so strongly with the host's valence band that its holes are neither clearly free nor clearly bound, so they are given no number, Fermi level or mass.", "undoped_gap_eV": 2.491, "conduction_edge": {"shift_eV": 0.03, "weight_kept_percent": 99, "on_the_dopant_percent": 0.7}, "valence_edge": {"note": "It isn't well defined, since the dopant spreads its weight over levels that lie well apart.", "split_between": [{"shift_eV": -0.171, "weight_percent": 37}, {"shift_eV": 0.152, "weight_percent": 61}]}, "valence_band_at_the_level_that_one_hole_for_each_dopant_would_reach": {"slope_over_the_undoped_band's": 0.76, "at_each_pair_of_k_points": [0.77, 0.76, 0.75, 0.75], "with_only_the_seven_nearest_put_down_to_the_array": 0.79, "with_the_array's_own_slowing": 0.61, "weight_kept_percent": 54, "on_the_dopant_percent": 7.4, "mostly_in_its_shell": "p", "on_the_replaced_atom_when_undoped_percent": 0.2}, "impurity_bands_in_the_gap": [{"mean_eV": 0.08, "range_eV": [0.05, 0.15], "filled_percent": 68, "on_the_dopant_percent": 8, "on_its_neighbours_percent": 32, "can_hold_electrons": 2}], "energies_looked_at_eV": [-0.9, 4.9], "notes": ["It may also have a state with a moment, as another method does. Their energies weren't compared."]}, "LAK, a meta-GGA made for gaps and bonding": {"k_mesh": "5×5×5, through Γ", "spin": "It was started with a moment, and the array's moments are all parallel. An edge's level is the two spins' mean.", "outcome": "The dopant mixes so strongly with the host's valence band that its holes are neither clearly free nor clearly bound, so they are given no number, Fermi level or mass.", "moment_bohr_magnetons": {"in_the_dopant's_sphere": 0.02, "in_its_neighbours'": 0.11}, "undoped_gap_eV": 2.399, "conduction_edge": {"shift_eV": 0.026, "weight_kept_percent": 99, "on_the_dopant_percent": 0.7, "minority_spin_over_majority_eV": 0.001}, "valence_edge": {"note": "It isn't well defined, since the dopant spreads its weight over levels that lie well apart.", "split_in_the_minority_spin_between": [{"shift_eV": -0.145, "weight_percent": 44}, {"shift_eV": 0.176, "weight_percent": 54}]}, "impurity_bands_in_the_gap": [{"spin": "majority", "mean_eV": 0.07, "range_eV": [0.04, 0.14], "filled_percent": 79, "on_the_dopant_percent": 8, "on_its_neighbours_percent": 32, "can_hold_electrons": 1}, {"spin": "minority", "mean_eV": 0.09, "range_eV": [0.0, 0.18], "filled_percent": 66, "on_the_dopant_percent": 9, "on_its_neighbours_percent": 35, "can_hold_electrons": 2}], "energies_looked_at_eV": [-0.9, 4.5]}, "no_result": {"HSE06": "It wasn't run in this cell."}}, "run_times": ["PBEsol relaxation of a doped cell in VASP, 6 runs (64 atoms): 176 to 389 s each on 8 vCPUs (AMD EPYC, Intel Xeon).", "r²SCAN relaxation of a doped cell in VASP (64 atoms): 452 s on 16 vCPUs (AMD EPYC).", "r²SCAN relaxation of a doped cell in VASP, 3 runs (64 to 128 atoms): 743 to 1,342 s each on 32 vCPUs (AMD EPYC).", "r²SCAN bands of the doped cell in VASP, 2 runs (128 atoms): 1,785 to 3,549 s each on 32 vCPUs (AMD EPYC).", "r²SCAN stress of the doped cell in VASP (128 atoms): 3,203 s on 32 vCPUs (AMD EPYC).", "r²SCAN stress of the undoped cell in VASP (128 atoms): 2,058 s on 32 vCPUs (AMD EPYC).", "r²SCAN bands of the undoped cell in VASP (128 atoms): 2,146 s on 32 vCPUs (AMD EPYC).", "r²SCAN bands of the undoped cell with carriers in a uniform background in VASP (128 atoms): 1,413 s on 32 vCPUs (Intel Xeon).", "TASK bands of the doped cell in VASP (128 atoms): 4,496 s on 32 vCPUs (Intel Xeon).", "TASK bands of the undoped cell in VASP (128 atoms): 2,182 s on 32 vCPUs (AMD EPYC).", "TASK bands of the undoped cell with carriers in a uniform background in VASP (128 atoms): 1,658 s on 32 vCPUs (AMD EPYC).", "LAK bands of the doped cell in VASP (128 atoms): 3,179 s on 32 vCPUs (AMD EPYC).", "LAK bands of the undoped cell in VASP (128 atoms): 1,418 s on 32 vCPUs (Intel Xeon).", "LAK bands of the undoped cell with carriers in a uniform background in VASP (128 atoms): 1,715 s on 32 vCPUs (AMD EPYC)."]}